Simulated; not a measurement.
{"formula": "BaMg6Zn2", "space_group": "P4/mmm", "property": "optical response and colour of a metal", "method": {"name": "r²SCAN", "program": "dft", "known_error": "In our tests on 21 metals, its reflectance near 633 nm missed the measured one by 4 percentage points in the median, but by 19 to 28 in copper, TiN and AuAl₂, and in an earlier test by 38 in VN."}, "notes": ["The spectrum is that of independent particles, without local fields or spin–orbit coupling. The free electrons' damping isn't calculated, but taken as 0.1 eV. The transitions between bands are smeared by 0.1 eV, and their lifetimes, which would smooth peaks and dips, are left out.", "A reflectance is a flat surface's at normal incidence, and the colour is that of its mirror reflection in daylight. They and ε are means over polarisations. The film is free-standing and has that mean ε, and the sunlight is AM1.5G. The sphere is far smaller than the wavelength, and a value for a range is a mean over photon energy. The dip is the lowest clear local minimum from 390 to 750 nm, and its place is only rough.", "The lowest plasmon is taken as the first energy at which ε₁ rises through zero with an ε₂ under 2, or under 5 if that zero is sharp. The strongest peak of energy loss can lie far higher. Over 8 eV ε₁ often grazes zero, so the plasmon can be many eV wide, and another zero could have counted. Its energy hasn't been tested against measurement."], "structure": {"cell": {"a": 4.67, "c": 10.091}, "sites": [["Ba", "1a", 0, 0, 0], ["Mg", "1b", 0, 0, 0.5], ["Mg", "1d", 0.5, 0.5, 0.5], ["Mg", "4i", 0, 0.5, 0.2913], ["Zn", "2h", 0.5, 0.5, 0.1313]], "relaxed_in": "r²SCAN", "starting_structure": "a calculated one from the Alexandria database"}, "values": {"unscreened_plasma_energy_of_free_electrons_eV": 5.49, "least_unscreened_plasma_energy_over_polarisations_eV": 4.8, "polarisation_of_plasmon_and_onset": "across c", "lowest_plasmon_eV": 10.48, "interband_onset_eV": null, "reflectance_percent": {"450 nm": 82, "550 nm": 74, "633 nm": 72, "650 nm": 72}, "permittivity_at_633_nm": {"ε1": -16, "ε2": 18}, "dip_in_reflectance": {"wavelength_nm": 610, "reflectance_percent": 71}, "interband_ε2": {"0.5 eV": 86, "0.75 eV": 54, "1 eV": 38, "1.25 eV": 40, "1.5 eV": 23, "2 eV": 17, "3 eV": 4.2, "5 eV": 1.4}, "plasmonic_quality_−ε1/ε2_at_633_nm": 0.87, "colour_CIELAB": {"L*": 89, "a*": 0, "b*": -6, "C*": 6}, "sunlight_absorbed_by_an_opaque_piece_percent": 22, "daylight_through_a_10_nm_film_percent": 21, "width_of_hyperbolic_range_eV": 0.0, "absorption_of_a_small_sphere_in_water_um2_per_um3": {"400 to 700 nm": 11, "700 to 1350 nm": 3.1}, "mean_interband_ε2_from_800_to_2500_nm": 45}, "ground_state": {"method": "r²SCAN", "program": "dft", "energy_above_hull_meV_per_atom": 28, "magnetic_order": "none"}, "notes_on_the_results": {"notes": ["The free electrons' plasma energy is 5.49 eV (5.8 across c and 4.8 along c). The plasmon is given for light polarised across c, where the crystal conducts best. With the transitions between bands, the lowest plasmon lies at 10.48 eV, where that polarisation's ε₁ rises through zero and ε₂, with the free electrons' part, is 0.26.", "For light polarised across c, the ε₂ of the transitions between bands is already over 1 at 0.3 eV, the lowest energy that is looked at, so no onset is given. A clear window, in which it stays under 1 just above the plasmon, is looked for only where the plasmon lies under 5 eV.", "At 633 nm, depending on the polarisation, it reflects 74% across c and 68% along c, a contrast of 6 points.", "Between 0.5 and 5 eV, a small sphere of it in water absorbs with its most prominent peak at 4.81 eV, where its cross-section for each volume is 369 μm² per μm³ and ε is −3.6 + 0.92i for the polarisation that absorbs most. The sphere's plasmon needs ε₁ near −3.5 and a small ε₂."]}, "run_times": {"this_property": ["r²SCAN single point with independent-particle optics (9 atoms, 294 k-points, 67 empty bands): 19 min on 4 vCPUs (AMD EPYC)."]}}